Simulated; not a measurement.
{"material": "amorphous La₅₉Hf₄₁ oxide", "family": "amorphous high-κ oxides", "design": {"base": "La", "second": "Hf", "second_percent": 41, "third": null, "third_percent": 0, "fourth": null, "fourth_percent": 0, "nitrogen": 0}, "nominal_atomic_percent": {"Hf": 15.16, "La": 21.81, "O": 63.03}, "method": "One cell of this glass, which learned potentials quenched from the melt and DFT then relaxed. One cell's values scatter about the glass's. Springs kept the hot anions from pairing. So fast a quench leaves more disorder than a real glass has, and the composition may really crystallise or unmix. VASP then calculated the cells in r²SCAN+rVV10 at one k-point, without spin. A cell counts as relaxed if no force is over 0.15 eV/Å. A learned potential proposes how the ions follow a strain or a field, and directions in which it slides are pinned. That can leave one cell's modulus a fifth too high. The moduli are Voigt's averages, an upper bound. Neighbours are counted within 1.32 times the cation's usual distance to its three nearest anions, and their means are over the cations. The mean bond length averages each kind of bond's median. The formation energy is from the elements' crystals and molecules, whose runs had their own cutoff and k-meshes, with no correction. The electrons' responses are plain r²SCAN's. The spectrum is of independent electrons on a finer mesh, with the empty bands raised by HSE06's shift. Tauc's line is fitted where α is 30,000 to 200,000 per cm, and no gap is given where it ends well below the cells' lowest transitions. The index is at 633 nm, from ε∞ in a finite field, with that spectrum's dispersion.", "check_against_measurements": {"summary": "Against measurements on dense films and bulk glasses of oxides and oxynitrides, this method's mean error, and its root-mean-square error in a change, were: density 1% low and 5% (45 cases); Young's modulus 18% low and 21% (29 cases); index 1% high and 3% (34 cases); dielectric constant κ 3% low and 37% (76 cases); Tauc gap 13% low and 23% (31 cases, and 1 with no value). Over amorphous materials of all sorts, they were 1% high and 2% for 50 bond lengths, and 1% high and 13% for 53 coordination numbers. No formation energy or thermal conductivity was compared.", "properties": {"density": {"bar": "met", "least_change_taken_as_resolved": "12%"}, "Young's modulus": {"bar": "missed, with an error in a change of 21% (23% among films), against a bar of 11% and 64% for predicting no change", "least_change_taken_as_resolved": "26%"}, "refractive index": {"bar": "missed, with an error in a change of 4.1% among films, against a bar of 3.5% and 19% for predicting no change", "least_change_taken_as_resolved": "7%"}, "dielectric constant κ": {"bar": "missed, with an error in a change of 37% (45% among films), against a bar of 15% and 90% for predicting no change", "least_change_taken_as_resolved": "57%"}, "Tauc gap": {"bar": "missed, with an error in a change of 23%, against a bar of 9% and 39% for predicting no change", "least_change_taken_as_resolved": "26%"}, "mean bond length": {"bar": "missed, with an error in a change of 2.7% among films, against a bar of 2% and 22% for predicting no change", "least_change_taken_as_resolved": "4%"}, "mean coordination number": {"bar": "missed, with an error in a change of 13% (15% among films), against a bar of 10% and 69% for predicting no change", "least_change_taken_as_resolved": "17%"}}}, "known_limit": "In the comparison with measurements, five of nine films with much La or Zr had a calculated κ of 1.6 to 1.8 times the measured one, though two of LaLuO₃ had a third too little. So a rise in κ that comes from adding either may not be real.", "atoms_in_the_cell": {"Hf": 15, "La": 22, "O": 63}, "density_g_per_cm3": 7.366, "youngs_modulus_gpa": 96.601, "mean_coordination": 6.432, "mean_bond_length_angstrom": 2.337, "formation_energy_ev_per_atom": -3.731, "bulk_modulus_gpa": 89.849, "shear_modulus_gpa": 36.569, "failures": [], "structure_from_the_learned_potential": {"cubic_cell_side_angstrom": 11.508, "positions_angstrom": {"Hf": [[4.506, 7.78, 2.905], [9.389, 10.404, 8.396], [11.488, 0.896, 9.812], [6.586, 7.094, 5.503], [3.67, 4.809, 1.894], [9.798, 4.17, 1.556], [2.272, 2.794, 4.538], [1.682, 1.297, 1.893], [8.311, 3.528, 5.664], [6.447, 5.242, 0.13], [6.565, 4.626, 8.424], [0.946, 6.499, 1.942], [7.078, 7.619, 9.57], [4.199, 2.116, 11.348], [4.782, 4.292, 5.696]], "La": [[2.436, 6.992, 5.402], [8.008, 10.462, 4.47], [7.325, 1.329, 10.149], [1.487, 9.971, 7.763], [9.643, 3.824, 9.114], [9.765, 0.021, 1.166], [6.264, 1.37, 6.719], [10.785, 5.418, 4.455], [1.158, 3.965, 11.074], [5.948, 10.701, 1.046], [5.232, 9.858, 7.868], [2.308, 9.918, 0.141], [3.557, 11.034, 4.843], [6.956, 2.504, 2.566], [0.957, 4.519, 7.293], [3.175, 6.746, 9.199], [11.128, 7.907, 10.298], [0.03, 9.561, 3.471], [3.068, 1.903, 8.134], [10.981, 0.992, 5.551], [9.584, 7.42, 7.074], [8.199, 7.342, 2.258]], "O": [[10.039, 4.223, 6.544], [5.263, 6.203, 1.681], [2.718, 3.026, 1.249], [6.733, 5.194, 6.338], [0.966, 10.906, 1.842], [10.681, 10.578, 10.421], [4.202, 9.068, 1.455], [0.97, 5.835, 9.332], [1.344, 2.268, 6.273], [11.035, 8.839, 8.226], [8.504, 6.942, 4.91], [10.921, 0.158, 7.882], [1.84, 8.555, 9.866], [7.552, 11.323, 8.298], [0.588, 7.306, 3.768], [3.299, 8.288, 7.444], [7.81, 4.784, 1.498], [5.106, 3.84, 0.768], [9.175, 9.325, 2.461], [9.032, 3.914, 3.817], [6.36, 8.288, 3.738], [7.159, 3.872, 10.257], [3.17, 3.276, 10.044], [8.483, 1.553, 5.608], [0.416, 2.817, 9.011], [3.326, 0.48, 0.644], [1.414, 4.62, 4.881], [0.144, 6.593, 6.417], [0.619, 8.182, 0.95], [0.394, 1.586, 0.24], [9.167, 9.728, 6.514], [3.901, 2.368, 5.786], [6.624, 7.936, 7.291], [2.861, 6.491, 2.894], [5.98, 1.461, 0.632], [6.378, 3.097, 4.936], [3.858, 4.023, 3.765], [3.542, 11.294, 7.174], [5.144, 3.487, 7.635], [10.244, 4.598, 11.198], [7.887, 11.022, 11.504], [9.575, 1.689, 9.958], [1.828, 0.111, 9.47], [4.852, 6.31, 4.839], [5.601, 8.899, 9.895], [10.161, 6.265, 2.183], [4.93, 1.193, 9.607], [1.109, 10.574, 5.363], [8.2, 5.962, 8.636], [6.96, 0.196, 2.848], [8.754, 8.633, 9.276], [3.092, 1.189, 3.387], [0.665, 2.023, 3.5], [9.048, 2.278, 1.496], [7.788, 3.087, 7.764], [5.608, 5.974, 9.714], [3.255, 5.263, 6.945], [2.381, 5.751, 0.545], [10.092, 11.363, 3.797], [7.444, 7.06, 11.454], [5.9, 10.869, 5.685], [3.435, 8.815, 4.24], [0.323, 4.503, 1.977]]}}, "structure_relaxed_by_dft": {"cubic_cell_side_angstrom": 11.497, "positions_angstrom": {"Hf": [[4.508, 7.758, 2.886], [9.389, 10.407, 8.463], [11.468, 0.923, 9.816], [6.597, 7.065, 5.455], [3.676, 4.807, 1.891], [9.812, 4.182, 1.546], [2.262, 2.801, 4.537], [1.67, 1.299, 1.889], [8.319, 3.542, 5.667], [6.441, 5.225, 0.121], [6.563, 4.568, 8.407], [0.957, 6.491, 1.942], [7.031, 7.554, 9.522], [4.184, 2.11, 11.355], [4.776, 4.284, 5.679]], "La": [[2.451, 7.003, 5.388], [8.028, 10.422, 4.5], [7.292, 1.315, 10.175], [1.469, 9.969, 7.781], [9.633, 3.833, 9.12], [9.686, 0.001, 1.192], [6.291, 1.367, 6.668], [10.771, 5.441, 4.457], [1.177, 3.976, 11.059], [5.893, 10.766, 1.215], [5.271, 9.873, 7.848], [2.297, 9.902, 0.136], [3.52, 11.026, 4.879], [6.993, 2.565, 2.59], [0.97, 4.546, 7.301], [3.298, 6.833, 9.151], [11.196, 7.727, 10.253], [0.041, 9.557, 3.464], [3.073, 1.905, 8.134], [10.962, 0.99, 5.574], [9.545, 7.463, 7.075], [8.191, 7.333, 2.215]], "O": [[10.049, 4.212, 6.54], [5.286, 6.18, 1.696], [2.722, 3.024, 1.27], [6.721, 5.186, 6.335], [0.932, 10.902, 1.817], [10.564, 10.642, 10.409], [4.204, 9.047, 1.428], [0.948, 5.851, 9.342], [1.351, 2.276, 6.276], [10.988, 8.849, 8.277], [8.526, 6.911, 4.884], [10.928, 0.163, 7.885], [1.846, 8.546, 9.833], [7.512, 11.294, 8.307], [0.611, 7.315, 3.762], [3.281, 8.305, 7.367], [7.825, 4.8, 1.489], [5.086, 3.85, 0.728], [9.179, 9.314, 2.452], [9.034, 3.913, 3.811], [6.377, 8.283, 3.694], [7.205, 3.846, 10.248], [3.163, 3.266, 10.035], [8.499, 1.564, 5.594], [0.416, 2.823, 9.005], [3.313, 0.472, 0.671], [1.427, 4.636, 4.896], [0.133, 6.618, 6.426], [0.631, 8.154, 0.92], [0.396, 1.627, 0.241], [9.173, 9.749, 6.525], [3.9, 2.356, 5.766], [6.645, 7.931, 7.216], [2.868, 6.487, 2.889], [5.955, 1.5, 0.687], [6.391, 3.11, 4.923], [3.862, 4.019, 3.76], [3.548, 11.287, 7.211], [5.158, 3.421, 7.617], [10.265, 4.664, 11.18], [7.768, 10.961, 0.024], [9.541, 1.703, 9.917], [1.809, 0.1, 9.509], [4.86, 6.295, 4.803], [5.322, 8.592, 9.722], [10.177, 6.269, 2.169], [4.923, 1.181, 9.64], [1.102, 10.552, 5.376], [8.164, 5.967, 8.611], [7.046, 0.26, 2.895], [8.658, 8.64, 9.246], [3.081, 1.172, 3.392], [0.666, 2.023, 3.507], [9.051, 2.294, 1.475], [7.796, 3.067, 7.738], [5.597, 5.871, 9.698], [3.302, 5.259, 6.951], [2.391, 5.751, 0.551], [10.096, 11.346, 3.804], [7.4, 7.062, 11.419], [5.886, 10.841, 5.653], [3.449, 8.823, 4.212], [0.34, 4.493, 1.997]]}}, "run_times": ["melt and quench on the learned potential PET-MAD-S 1.6 (with VASP's single points, to correct its pressure), 5 runs (100 atoms): 4,821 to 12,018 s each on 4 vCPUs (AMD EPYC, Intel Xeon).", "r²SCAN+rVV10 relaxation in VASP, 6 runs (100 to 103 atoms): 578 to 1,231 s each on 16 vCPUs (AMD EPYC, Intel Xeon).", "r²SCAN response to a field in VASP, 4 runs (100 to 103 atoms): 1,911 to 3,704 s each on 16 vCPUs (Intel Xeon).", "r²SCAN+rVV10 force constants in VASP, 4 runs (100 to 103 atoms): 1,093 to 2,779 s each on 16 vCPUs (AMD EPYC, Intel Xeon).", "r²SCAN+rVV10 elastic constants in VASP, 6 runs (100 to 103 atoms): 1,703 to 6,349 s each on 16 vCPUs (AMD EPYC, Intel Xeon).", "HSE06 levels in VASP, 4 runs (100 to 103 atoms): 337 to 788 s each on 16 vCPUs (AMD EPYC, Intel Xeon).", "r²SCAN optical spectrum in VASP, 4 runs (100 to 103 atoms): 1,047 to 1,481 s each on 16 vCPUs (AMD EPYC, Intel Xeon).", "melt and quench on the learned potential PET-MAD-S 1.6 (103 atoms): 7,863 s on 4 vCPUs (Intel Xeon)."]}